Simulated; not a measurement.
{"formula": "KHSeO3", "space_group": "P-1", "property": "band gap under pressure", "method": {"name": "r²SCAN, from cells of slightly less and more volume with the shape and atoms relaxed, at 0 K", "program": "dft", "known_error": "In our tests of r²SCAN on nine mostly stiff crystals without moments, the gap's dE/d ln V was on average 1.0 eV from the measured one and its dE/dP 7 meV per GPa, though a soft crystal's error per GPa can be many times that."}, "notes": ["The remaining notes are on the crystal's structure and ground state.", "The gap in r²SCAN is typically 20 to 30% too narrow, by our tests."], "caution": "Some of these results are doubtful; see the notes after them.", "values": {"gap_slope_with_pressure_meV_per_GPa": 5.1, "gap_slope_with_log_volume_eV": -0.12, "least_direct_gap_slope_with_log_volume_eV": -0.63, "hydrostatic_bulk_modulus_GPa": 23.8}, "structure": {"cell": {"a": 5.001, "b": 5.723, "c": 6.697, "alpha": 109.57, "beta": 107.19, "gamma": 91.27}, "sites": [["K", "2i", 0.1401, 0.3606, 0.2755], ["H", "2i", 0.2391, 0.8992, 0.4524], ["Se", "2i", 0.4439, 0.1764, 0.8251], ["O", "2i", 0.2226, 0.8471, 0.1795], ["O", "2i", 0.2625, 0.8876, 0.602], ["O", "2i", 0.3449, 0.3955, 0.7177]], "relaxed_in": "r²SCAN", "starting_structure": "a calculated one from the Materials Project"}, "ground_state": {"method": "r²SCAN", "program": "dft", "energy_above_hull_meV_per_atom": 0, "band_gap_eV": 4.79, "magnetic_order": "none"}, "notes_on_the_results": {"notes": ["With 2% less and more volume (steps of 0.02 in ln V), and the shape and atoms relaxed, the pressure changes by +0.51 and −0.45 GPa, which is a bulk modulus of 23.8 GPa. Each 1% of volume changes a by 0.41%, b by 0.21% and c by 0.38%, and the angles too.", "The r²SCAN gap changes by +2 meV when squeezed and by −3 meV when stretched, so dE/d ln V is −0.12 eV and dE/dP is 5.1 meV per GPa.", "The least direct gap changes by +12 meV when squeezed and by −13 meV when stretched, so its dE/d ln V is −0.63 eV and its dE/dP is 26.6 meV per GPa.", "A slope of under 1 eV in the volume is within the method's error, so even its sign is unsure."]}, "run_times": {"this_property": ["r²SCAN relaxation in a fixed cell, 11 runs (12 atoms, 240 k-points): from 11 s (1 step) to 33 s (6 steps) on 16 vCPUs (AMD EPYC), summing to 4.1 min.", "r²SCAN single point with band energies, 3 runs (12 atoms, 60 k-points, bands at 97 k-points): 8 s each on 16 vCPUs (AMD EPYC), summing to 24 s.", "Together these used 73 vCPU-minutes."]}}